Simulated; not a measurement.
{"formula": "HoCoSi2", "space_group": "Cmcm", "property": "electric field gradients and quadrupole couplings", "method": {"name": "r²SCAN", "program": "our DFT code", "known_error": "In our tests on 74 crystals, 83 quadrupole couplings of various elements lay typically 10% from the measured ones, and within 25% four times in five, though small ones can be far off."}, "notes": ["The gradients are for atoms at rest. Vzz is the tensor's principal value of largest size. A coupling is the size of eQVzz/h, for the isotope's tabulated quadrupole moment Q (Stone, IAEA, INDC(NDS)-0833, 2021). A site's number counts its element's sites in the structure's order.", "In our tests on five metals of lanthanides with 4f in the core, each relaxed in both codes, our DFT code's and VASP's gradients at atoms other than the lanthanide and Pt differed by up to a quarter, and small ones and their asymmetries by more.", "Any hyperfine field from the 4f moments of Ho is left out.", "The remaining notes are on the crystal's structure and ground state.", "Ho is calculated as trivalent, with its 4f electrons held in the core, so their moment and levels are left out. Its PAW file is pslibrary's, regenerated with an added f projector that was set by agreement with VASP."], "caution": "Some of these results are doubtful; see the notes after them.", "values": {"sites": {"Ho": {"Vzz_1e21_V_per_m2": null}, "Co": {"Vzz_1e21_V_per_m2": -0.64, "asymmetry": 0.49, "Vzz_axis": "along c", "isotope": "59Co", "quadrupole_coupling_size_MHz": 6.47, "highest_NQR_line_MHz": 1.35}, "Si1": {"Vzz_1e21_V_per_m2": 2.44, "asymmetry": 0.97}, "Si2": {"Vzz_1e21_V_per_m2": -2.18, "asymmetry": 0.31}}}, "structure": {"cell": {"a": 3.986, "b": 16.16, "c": 3.938}, "sites": [["Ho", "4c", 0, 0.1087, 0.25], ["Co", "4c", 0, 0.3213, 0.25], ["Si", "4c", 0, 0.4573, 0.25], ["Si", "4c", 0, 0.7502, 0.25]], "relaxed_in": "r²SCAN", "starting_structure": "a measured one from the Crystallography Open Database"}, "ground_state": {"method": "r²SCAN", "program": "our DFT code", "energy_above_hull_meV_per_atom": 0, "magnetic_order_without_4f_moments": "none"}, "notes_on_the_results": {"notes": ["In 10²¹ V/m², Vzz comes out as +8.28 (asymmetry 0.15) at Ho. That isn't given as a value, since the 4f electrons are frozen as a round shell, which leaves out their own gradient.", "By Löwdin's projections, Co's d orbitals hold 8.08 electrons, and dxy + dx²−y² − (dxz + dyz)/2 − dz² is −0.02, with z along the axis of Vzz. These counts move charge from anions to cations, so they compare only between sites with like neighbours, and to about 0.03 electron. A positive imbalance makes Vzz more positive, but uneven p orbitals, which aren't counted, often outweigh it.", "At Si1 and Si2, a coarser mesh of k-points may change the gradient by up to a quarter, or by 0.04 × 10²¹ V/m² where it is small.", "Where the asymmetry is near 1, Vzz's sign and axis say little."]}, "run_times": {"this_property": ["Our DFT code, r²SCAN single point with electric field gradients, 2 runs (8 atoms): 13 s (1,408 k-points) and 23 s (3,264 k-points) on 16 vCPUs (AMD EPYC).", "Our DFT code, r²SCAN single point (8 atoms, 720 k-points): 24 s on 4 vCPUs (AMD EPYC).", "Together these used 11 vCPU-minutes."]}}